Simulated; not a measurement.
{"formula": "YPdPt2", "space_group": "P4/mmm", "property": "optical response and colour of a metal", "method": {"name": "r²SCAN", "program": "dft", "known_error": "In our tests on 21 metals, its reflectance near 633 nm missed the measured one by 4 percentage points in the median, but by 19 to 28 in copper, TiN and AuAl₂, and in an earlier test by 38 in VN."}, "notes": ["The spectrum is that of independent particles, without local fields or spin–orbit coupling. The free electrons' damping isn't calculated, but taken as 0.1 eV. The transitions between bands are smeared by 0.1 eV, and their lifetimes, which would smooth peaks and dips, are left out.", "A reflectance is a flat surface's at normal incidence, and the colour is that of its mirror reflection in daylight. They and ε are means over polarisations. The film is free-standing and has that mean ε, and the sunlight is AM1.5G. The sphere is far smaller than the wavelength, and a value for a range is a mean over photon energy.", "The lowest plasmon is taken as the first energy at which ε₁ rises through zero with an ε₂ under 2, or under 5 if that zero is sharp. The strongest peak of energy loss can lie far higher. Over 8 eV ε₁ often grazes zero, so the plasmon can be many eV wide, and another zero could have counted. Its energy hasn't been tested against measurement."], "structure": {"cell": {"a": 4.066, "c": 4.159}, "sites": [["Y", "1a", 0, 0, 0], ["Pd", "1c", 0.5, 0.5, 0], ["Pt", "2e", 0, 0.5, 0.5]], "relaxed_in": "r²SCAN", "starting_structure": "a calculated one from the Alexandria database"}, "values": {"unscreened_plasma_energy_of_free_electrons_eV": 4.94, "least_unscreened_plasma_energy_over_polarisations_eV": 4.4, "polarisation_of_plasmon_and_onset": "across c", "lowest_plasmon_eV": 12.47, "interband_onset_eV": null, "reflectance_percent": {"450 nm": 56, "550 nm": 56, "633 nm": 52, "650 nm": 50}, "permittivity_at_633_nm": {"ε1": 17, "ε2": 26}, "interband_ε2": {"0.5 eV": 16, "0.75 eV": 11, "1 eV": 9.9, "1.25 eV": 12, "1.5 eV": 17, "2 eV": 28, "3 eV": 22, "5 eV": 9.8}, "colour_CIELAB": {"L*": 79, "a*": -1, "b*": -1, "C*": 2}, "sunlight_absorbed_by_an_opaque_piece_percent": 45, "daylight_through_a_10_nm_film_percent": 15, "width_of_hyperbolic_range_eV": 0.0, "absorption_of_a_small_sphere_in_water_um2_per_um3": {"400 to 700 nm": 9.6, "700 to 1350 nm": 5.3}, "mean_interband_ε2_from_800_to_2500_nm": 12}, "ground_state": {"method": "r²SCAN", "program": "dft", "energy_above_hull_meV_per_atom": 0, "magnetic_order": "none"}, "notes_on_the_results": {"notes": ["The free electrons' plasma energy is 4.94 eV (5.2 across c and 4.4 along c). The plasmon is given for light polarised across c, where the crystal conducts best. That polarisation's ε₁ first rises through zero at 1.07 eV, but with an ε₂ of 17 that is too damped to count as a plasmon. The lowest zero that is sharp, or has little loss, is the plasmon at 12.47 eV.", "Up to 8 eV, the mean ε₂ of the transitions between bands has local peaks of 28 at 2.1 eV and 14 at 4.7 eV. For light polarised across c, the ε₂ of the transitions between bands is already over 1 at 0.3 eV, the lowest energy that is looked at, so no onset is given. A clear window, in which it stays under 1 just above the plasmon, is looked for only where the plasmon lies under 5 eV.", "At 633 nm, by axis, ε is 13 + 20i across c and 24 + 37i along c. Depending on the polarisation, it reflects 49% across c and 59% along c, a contrast of 10 points.", "Between 0.5 and 5 eV, a small sphere of it in water absorbs with its most prominent peak at 3.98 eV, where its cross-section for each volume is 45 μm² per μm³ and ε is −2.5 + 9.3i for the polarisation that absorbs most. By 5 eV that cross-section has risen further, to 54. The sphere's plasmon needs ε₁ near −3.5 and a small ε₂.", "From 3.97 eV to 4.27 eV, ε₁ is negative for one polarisation and positive for another, and that is the widest of several such stretches. But to count as hyperbolic it has to be larger in size than ε₂ in both, and no such range is 0.05 eV wide. Within that stretch it comes nearest at 4.09 eV, where ε is −2.0 + 8.8i across c and 2.0 + 8.3i along c."]}, "run_times": {"this_property": ["r²SCAN single point with independent-particle optics (4 atoms, 864 k-points, 42 empty bands): 6.3 min on 4 vCPUs (AMD EPYC)."]}}